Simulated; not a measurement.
{"formula": "K2Cr3Cl2F6", "space_group": "P2_1/c", "property": "effective masses", "method": {"name": "r²SCAN+U without spin–orbit coupling or phonons, as the bare bands' conductivity masses, averaged over each edge's carriers at 300 K", "program": "The DFT code and BoltzTraP2 26.3.1"}, "notes": ["A carrier's mass is the harmonic mean over directions.", "The distance to the next band is the least at one k-point, among the states within 0.1 eV of the edge.", "The moments are held in their order, which a real crystal may have lost at 300 K. Another order, even of nearly the same energy, can halve or double a heavy mass.", "Values are capped at 50 mₑ. A heavier mass is only rough, and the interpolation's noise can make it far too light.", "These masses can depend strongly on the U, and with the same U two codes differed by a quarter in one of our tests. Real carriers in such a crystal may hop as small polarons, which are left out.", "The remaining notes are on the crystal's structure and ground state.", "In our tests on five chlorides and bromides, the gap in r²SCAN with a U was up to 1.5 eV too narrow. We have tested no fluoride, whose gap may be several eV too narrow.", "r²SCAN+U can choose the wrong magnetic order, or give one to a crystal that really has none."], "caution": "Some of these results are doubtful; see the notes after them.", "structure": {"cell": {"a": 6.574, "b": 11.192, "c": 7.419, "beta": 122.76}, "sites": [["K", "4e", 0.3013, 0.0491, 0.6405], ["Cr", "2a", 0, 0, 0], ["Cr", "4e", 0.1585, 0.7463, 0.2761], ["Cl", "4e", 0.3374, 0.1701, 0.0333], ["F", "4e", 0.0533, 0.5832, 0.2911], ["F", "4e", 0.1372, 0.6864, 0.0129], ["F", "4e", 0.259, 0.5924, 0.7451]], "relaxed_in": "r²SCAN+U (U = 1 eV on Cr)", "starting_structure": "a measured one from the Crystallography Open Database"}, "values": {"electron_mass_mₑ": 5.3, "electron_masses_by_direction_mₑ": {"along c": 1.8, "along b": 45, "normal to the bc plane": "over 50"}, "electron_density_of_states_mass_mₑ": 7.3, "effective_density_of_conduction_states_at_300_K_per_cm3": 5e+20, "distance_to_the_next_conduction_band_of_its_spin_eV": 0.0, "hole_mass_mₑ": "over 50", "hole_masses_by_direction_mₑ": {"along b": "over 50", "at 11° from a": "over 50", "at 11° from the normal to the ab plane": "over 50"}, "hole_density_of_states_mass_mₑ": 19, "effective_density_of_valence_states_at_300_K_per_cm3": 2.2e+21, "distance_to_the_next_valence_band_of_its_spin_eV": 0.0}, "ground_state": {"method": "r²SCAN+U", "program": "dft", "energy_above_hull_meV_per_atom": 0, "magnetic_order": "antiferromagnetic"}, "notes_on_the_results": {"notes": ["Electrons: 1.83 mₑ along c, 45.4 along b and 840 normal to the bc plane, with a harmonic mean of 5.28. Their density-of-states mass, with all bands and valleys, is 7.32 mₑ. At the edge's own wavevector, the next band of its spin lies 0.04 eV higher. Among the states within 0.1 eV of the edge, that vertical distance falls to zero.", "Holes: 200 mₑ along b, 270 at 11° from a and 390 at 11° from the normal to the ab plane, with a harmonic mean of 270. Their density-of-states mass, with all bands and valleys, is 19.5 mₑ. At the edge's own wavevector, the next band of its spin lies 0.03 eV lower. Among the states within 0.1 eV of the edge, that vertical distance falls to zero.", "The gap of these bands, 2.16 eV, is well under HSE06's, 4.02, but HSE06 can overstate the gaps of such compounds, so either may be the nearer.", "The magnetic cell is twice as large as the crystal's primitive cell. That folds the bands, so the next band can be the same one, brought from another wavevector.", "The remaining notes are on the crystal's structure and ground state.", "The lowest calculated mixture of competing phases rests on the fitted energy of Cr, with which that metal's compounds are usually off by 0.1 eV for each of its atoms, and seldom by over 0.3. Alloys and other metal-rich compounds of Cr are left out in r²SCAN+U, and one of them might lower the mixture."], "on_the_method": {"known_error": "We have no test on magnets or on bands as narrow as its electrons' and holes', whose masses depend strongly on the functional and the U, and whose real carriers often hop as small polarons."}}, "run_times": {"this_property": ["r²SCAN+U single point with band energies, 5 runs (52 atoms, 48 k-points, spin-polarised): from 86 s (bands at 22 k-points) to 6.8 min (bands at 320 k-points) on 16 vCPUs (AMD EPYC), summing to 25 min.", "BoltzTraP2, band interpolation and Boltzmann transport (52 atoms, 20 bands, 345 irreducible k-points): 5 s on 4 vCPUs (AMD EPYC).", "Together these used 6.6 vCPU-hours."]}}